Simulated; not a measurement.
{"formula": "C16H13N3O2", "space_group": "P-1", "property": "spin–orbit splittings at the band edges", "method": {"name": "r²SCAN with spin–orbit coupling", "program": "dft", "known_error": "In our tests on 11 semiconductors with no atom heavier than tellurium, r²SCAN's split-off energies were typically 5% under the measured ones (in Carrier and Wei, arXiv:cond-mat/0403409), while its gaps are usually too narrow, and its spin splittings have had only one test against measurement (Sakano et al., arXiv:1205.3005)."}, "notes": ["The bands, and so the gap, were made self-consistent with spin–orbit coupling, with no atom moved.", "The crystal has an inversion, which with time reversal keeps every level twofold, so no band's spins are split.", "Coordinates of k are in the reciprocal axes of the conventional cell."], "caution": "The crystal's structure or ground state is in some doubt; see the notes after the results.", "values": {"r²SCAN_gap_without_the_coupling_eV": 1.84, "r²SCAN_gap_with_the_coupling_eV": 1.84, "valence_top_at": "near k = (0.33, 0.33, −0.33)", "conduction_bottom_at": "zone-boundary point k = (0, 0, 0.5)", "valence_spin_splitting_meV": 0, "valence_spin_splitting_coefficient_α_eV_Å": 0, "conduction_spin_splitting_meV": 0, "conduction_spin_splitting_coefficient_α_eV_Å": 0}, "structure": {"cell": {"a": 7.757, "b": 9.697, "c": 9.813, "alpha": 119.21, "beta": 94.82, "gamma": 91.56}, "sites": [["C", "2i", 0.0368, 0.2191, 0.2191], ["C", "2i", 0.0576, 0.8086, 0.2781], ["C", "2i", 0.0805, 0.7575, 0.896], ["C", "2i", 0.1021, 0.7296, 0.1241], ["C", "2i", 0.1249, 0.768, 0.3879], ["C", "2i", 0.2143, 0.6063, 0.0812], ["C", "2i", 0.234, 0.6449, 0.3446], ["C", "2i", 0.2536, 0.5189, 0.9143], ["C", "2i", 0.2656, 0.7315, 0.8663], ["C", "2i", 0.2794, 0.5656, 0.1921], ["C", "2i", 0.325, 0.9883, 0.8653], ["C", "2i", 0.3557, 0.8296, 0.8123], ["C", "2i", 0.4099, 0.075, 0.809], ["C", "2i", 0.4486, 0.1535, 0.3557], ["C", "2i", 0.4718, 0.7584, 0.7014], ["C", "2i", 0.4764, -0.0047, 0.3036], ["H", "2i", -0.0223, 0.9027, 0.8021], ["H", "2i", -0.0082, 0.7026, 0.6608], ["H", "2i", 0.0337, 0.1009, 0.6914], ["H", "2i", 0.0888, 0.83, 0.5064], ["H", "2i", 0.1707, 0.2459, 0.2088], ["H", "2i", 0.1333, 0.4688, 0.8341], ["H", "2i", 0.2347, 0.046, 0.9512], ["H", "2i", 0.281, 0.6082, 0.4282], ["H", "2i", 0.333, 0.4214, 0.8959], ["H", "2i", 0.3652, 0.4701, 0.1579], ["H", "2i", 0.386, 0.1981, 0.8527], ["H", "2i", 0.4118, 0.931, 0.3515], ["H", "2i", 0.4938, 0.6348, 0.6569], ["O", "2i", 0.2748, 0.1567, 0.5367], ["O", "2i", 0.314, 0.3729, 0.5257], ["N", "2i", 0.0159, 0.7638, 0.0153], ["N", "2i", 0.3377, 0.2333, 0.4813], ["N", "2i", 0.3499, 0.6262, 0.879]], "relaxed_in": "r²SCAN+rVV10", "starting_structure": "a measured one from the Crystallography Open Database"}, "ground_state": {"method": "r²SCAN+rVV10", "program": "dft", "energy_above_hull_meV_per_atom": 323, "magnetic_order": "none"}, "notes_on_the_results": {"notes": ["Without the coupling, neither edge is a threefold level that lies clear of the other bands, so no split-off energy is given.", "The remaining notes are on the crystal's structure and ground state.", "Its volume ends 8% smaller than in the measured structure from which it began. The calculation leaves out thermal and zero-point expansion.", "In our tests on crystals of molecules, so narrow a gap in r²SCAN+rVV10 was typically 25 to 40% narrower than HSE06's, which may itself be too narrow."]}, "run_times": {"this_property": ["r²SCAN single point, 2 runs (68 atoms): 11 s (64 k-points) and 23 s (3×3×3 k-mesh) on 16 vCPUs.", "r²SCAN single point with band energies, 2 runs (68 atoms, 3×3×3 k-mesh): 17 s (bands at 60 k-points) and 87 s (bands at 106 k-points) on 16 vCPUs.", "r²SCAN+SOC single point with band energies (68 atoms, 3×3×3 k-mesh, with a search for the band edges over many further k-points): 29 s on 16 vCPUs (AMD EPYC).", "Together these used 45 vCPU-minutes."]}}